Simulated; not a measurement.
{"formula": "KMnScS3", "space_group": "Cmcm", "property": "Bader charges", "method": {"name": "r²SCAN, with Bader's analysis of the density", "program": "our DFT code", "known_error": "In our tests on over 100 crystals, our DFT code's and VASP's mean charges of an element differed by 0.01 e in the median, and by about 0.3 e at most, in perchlorates, where our DFT code's match a calculation with all the electrons."}, "notes": ["A Bader charge is not an oxidation state: in a salt it's usually smaller, and in an alloy it also counts how the atoms share the space.", "Our own script averages the atoms' charges, and gives any maximum of the density on a bond between two like atoms of a non-metal or metalloid to those atoms.", "The remaining notes are on the crystal's structure and ground state.", "r²SCAN can choose the wrong magnetic order, or give one to a crystal that really has none."], "caution": "The crystal's structure or ground state is in some doubt; see the notes after the results.", "structure": {"cell": {"a": 3.839, "b": 14.19, "c": 10.159}, "sites": [["K", "4c", 0, 0.2587, 0.25], ["Mn", "4c", 0, 0.5376, 0.25], ["Sc", "4a", 0, 0, 0], ["S", "4c", 0, 0.9401, 0.25], ["S", "8f", 0, 0.3804, 0.5524]], "relaxed_in": "r²SCAN", "starting_structure": "a calculated one from the Alexandria database"}, "values": {"mean_charges_e": {"K": 0.84, "Mn": 1.11, "Sc": 1.86, "S": -1.27}, "mean_basin_volumes_Å3": {"K": 21.5, "Mn": 12.4, "Sc": 10.3, "S": 31.4}}, "ground_state": {"method": "r²SCAN", "program": "our DFT code", "energy_above_hull_meV_per_atom": 24, "magnetic_order": "antiferromagnetic"}, "notes_on_the_results": {"notes": ["The remaining notes are on the crystal's structure and ground state.", "Without a U, the gap in r²SCAN of a compound with moments on an open d shell can be several times too narrow."]}, "run_times": {"this_property": ["Our DFT code, r²SCAN single point with Bader charges (24 atoms, 72 k-points, spin-polarised): 18 s on 16 vCPUs (AMD EPYC)."]}}